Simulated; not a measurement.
{"what": "Modifying a surface, as before an etch: O replaced by 2 F, on a rearranged form of fluorinated β-Ga₂O₃(010), with terminal F and bridging F", "coverage": "2 exchanges in the cell, which is 1.5 per nm², or 1 for each (1×1) cell of the unreconstructed face", "series": "The coverage changes, through 1, 2, 3, 4 and 6 in the cell.", "method": "Plane-wave PAW DFT in our DFT code, with a smooth cutoff centred on 570 eV, a Γ-centred 2×2 mesh, a dipole correction, and Gaussian smearing of 0.02 eV, extrapolated to zero. Slabs and gases were relaxed in r²SCAN+rVV10. RPBE, rev-vdW-DF2 and HSE06 are single points on the r²SCAN+rVV10 structures and lattice, and of those only rev-vdW-DF2 has dispersion. The cell keeps the untreated lattice, so a modified layer can be strained. Energies have no zero-point, thermal or spin–orbit terms, and none is a barrier. Each slab's energy had a search for lower electronic states, spin-polarised ones included (a lighter one in HSE06). Each gas is the lowest of a few shapes, in each functional's own lowest spin, which needn't be the measured ground state.", "starting_surface": "Ga₄₈F₃₂O₅₆, over 137.4 Å². The slab was cut from the bulk crystal, with 6 planes, of which the lowest 2 are held. Some of the top layer's O were each exchanged for two F, at places that were sought with the learned potential PET-MAD and ranked in r²SCAN+rVV10. Its back has the same ending, which is held too. All that, and any count in its name, describes the surface as it was first made. A further search with nothing added, on learned potentials and then in DFT, found a rearranged form, which is the start here. Its energy against the first, in eV a cell, is -1.60 in r²SCAN+rVV10, -0.19 in RPBE and -0.83 in rev-vdW-DF2. Back bonds broken: 15 Ga–O and 8 Ga–F. New ones: 12 Ga–F and 17 Ga–O. Some F has gone into the slab, down to 2.0 Å under the first form's top cation. Atoms other than H, N, O, S and halogens that lie over 1.2 Å from the first places that they best match: 12 Ga (up to 2.2 Å). A real surface needn't have this form.", "search": "Basin hopping with short anneals, on the learned potentials PET-MAD-XS and PET-MAD-S (1.6), which have no spin, tried 5,714 structures, with the added atoms on the surface, in its bonds and beneath it. From the lowest, 200 more were tried on another learned potential. The lowest from a search that began on the surface as it was first made was a start and a candidate too. The lowest structures from other starting surfaces and at a neighbouring coverage (after a further search) were also tried here, first on a learned potential. The structure shown was missed by this coverage's own search, and taken from a slab with the same free atoms, which had been reached from another starting surface. The surface's own atoms could move, but none was added or lost beyond the exchange, which fixes only the net composition. A structure didn't count if a molecule had come off, if two like added atoms had bonded, if one lay among the held atoms, or if it stood over 6 Å above the starting top. DFT calculated 22 of them and relaxed 21, with PET-MAD-S choosing the optimiser's steps. The lowest in this cell needn't be the real surface's form, nor one that it can reach.", "known_errors": "This surface's values haven't been checked against measurements. On elemental metals, r²SCAN+rVV10 overbound 14 measured adatoms by a mean 12% of their bonds (0.41 eV), and RPBE erred by 5%. Against nine measured enthalpies of reactions among main-group gases, the bare electronic energies were off by a mean 2% (0.16 eV) in r²SCAN+rVV10, 8% in RPBE, 5% in rev-vdW-DF2 and 2% in HSE06. Against four of tungsten's fluorides, which also lack spin–orbit coupling, r²SCAN+rVV10 overbound by a mean 7% (0.9 eV). Removal energies haven't been checked against measurements, and aren't etch rates. They can jump by several eV between coverages, with how well the hole heals. Of about 1,600 whose remaining atoms another calculation also reached, a fifth were over 10% lower with the rest in its lowest known form. RPBE's removal energies can be far below the others'. In one test each on Si, TiN and HfO₂, relaxing the slabs in RPBE at its own volume raised them by 1, 5 and 19% (up to 0.65 eV), which closed under a fifth of that difference. A second search, twice as hard and from another seed, ended over 0.05 eV a cell above or below the first in 3 of 78 plain overlayers, and in 33 of 76 rebuilt layers. Those 33 differed by a median 3% of the mean reaction energy (0.04 eV), and four by over 10%. On the same structures and one k-point, VASP differed from our DFT code by a mean 0.7% in both 173 reaction energies (0.01 eV) and 100 removal energies (0.03 eV). Lower structures can still have been missed. A rebuilt layer's shift of levels depends on the structure that its search ended in, which all the methods share. In 76 such layers a second search moved it by a mean 22% (0.24 eV) in r²SCAN+rVV10, and by up to 2 eV, with a change of sign. It moved 78 plain overlayers' shifts by a mean 4%, and seven of those by 0.05 to 0.5 eV.", "lowest_structure_in_r²SCAN+rVV10": "Back bonds broken in the cell, besides those of the atoms that were exchanged: 14 (8 of them to the starting surface's bridging OH, NHₓ or F). Added atoms that lie beneath a neighbour: 0. Atoms other than H, N, O, S and halogens that lie over 1.2 Å from the starting places that they best match: 2 Ga (up to 3.8 Å; 2 lifted by over 1.5 Å, and at most 1.6). New bonds among the surface's own atoms: 5 Ga–F and 8 Ga–O.", "reaction_energies_eV (negative is downhill)": [{"reaction": "O(surface) + 2 HF(g) → 2 F(surface) + H₂O(g)", "mean_from_the_starting_surface": {"r²SCAN+rVV10": -1.34, "RPBE": -1.2, "rev-vdW-DF2": -1.12, "HSE06": -1.3}, "methods_on_its_sign": "they agree", "mean_from_1_to_2_in_the_cell": {"r²SCAN+rVV10": -1.64, "RPBE": -0.96, "rev-vdW-DF2": -1.3, "HSE06": -1.3}}, {"reaction": "O(surface) + F₂(g) → 2 F(surface) + 1/2 O₂(g)", "mean_from_the_starting_surface": {"r²SCAN+rVV10": -4.48, "RPBE": -4.24, "rev-vdW-DF2": -4.11, "HSE06": -4.5}, "methods_on_its_sign": "they agree"}], "taking_off_an_atom": {"about": "The energy to take one atom of the surface into the gas, alone or with ligands from within 5 Å. PET-MAD-S ranked up to 12 unlike atoms that have enough within that reach, mostly with only their own and the nearest others, and DFT relaxed what the easiest of those left behind. That had no further search, so each value is an upper bound on its reaction's energy in this cell. A lone atom was taken from a modified site. Bonds and moves are net changes, since a like atom can drop into the hole. Only these products were tried.", "from_this_surface": [{"leaves_as": "GaF₃(g)", "its_unpaired_electrons_in_r²SCAN+rVV10": 0, "energy_eV": {"r²SCAN+rVV10": 3.76, "RPBE": 2.15, "rev-vdW-DF2": 3.07, "HSE06": 3.03}, "methods_on_the_sign": "they agree", "bonds_cut": {"Ga–O": 1, "Ga–F": 4}, "net_bonds_gained_by_the_rest": {"Ga–O": -1, "Ga–F": 1}, "its_ligands": "It had 3 of its 3 ligands, but by the net change it left 1 of those behind, and took 1 from other atoms.", "atoms_tried": 7, "largest_move_of_the_rest_Å": 1.47}]}, "the_modified_layer": {"about": "All in r²SCAN+rVV10, as means over each group. For the surface's own atoms, two numbers are the values before and after the modification. Bonds are judged by distance. A back bond joins two of the starting surface's atoms, other than H and terminal groups, and counts as broken once it's 25% longer or another atom has gone into it. ICOHP (more negative for a stronger covalent bond, and not a bond energy) and the bond order ICOBI come from our DFT code's own, still provisional projection, and compare only between bonds of the same elements. Bader's charges are left out where their basins are in doubt. Löwdin's depend on the projection, and show only trends. The starting surface already has atoms like the added ones, so which count as added, here and in the structure, goes only by matching their places, and differs from the net change. That also counts any contact that has only slipped across our limit for a bond, with hardly a move.", "added_atoms": [{"atoms": "4 F, bonded to 2 Ga", "height_over_those_Å": 0.42, "Bader_charge_e": -0.75, "Löwdin_charge_e": -0.44, "F–Ga": {"length_Å": 1.915, "ICOHP_eV": -4.5, "ICOBI": 0.39}}], "net_change_in_the_count_of_F_atoms, by_their_bonds_to_atoms_other_than_H": {"F with 2": 6, "F with 3": -2}, "lowest_and_highest_added_atom_over_the_starting_top_Å": [-1.39, 0.49], "mean_distance_to_the_nearest_like_added_atom_Å": {"F": 3.61}, "the_surface's_atoms": [{"atoms": "4 Ga, bonded to 1 F of the added atoms", "rise_Å": -0.03, "Bader_charge_e": [2.07, 2.1], "change_of_Löwdin_charge_e": 0.05, "back_bonds_an_atom": {"before": 6.0, "kept": 5.0, "lost_in_the_exchange": 1.0}, "kept_back_bonds": {"to": "F, O", "length_Å": [1.974, 1.958], "ICOHP_eV": [-4.27, -4.45], "ICOBI": [0.396, 0.415]}}, {"atoms": "2 lifted Ga, bonded to 2 F of the added atoms", "rise_Å": 1.62, "Bader_charge_e": [2.01, 2.13], "change_of_Löwdin_charge_e": 0.15, "back_bonds_an_atom": {"before": 3.5, "kept": 1.5, "broken": 1.0, "lost_in_the_exchange": 1.0, "new": {"F": 0.5}}, "kept_back_bonds": {"to": "F, O", "length_Å": [1.87, 1.795], "ICOHP_eV": [-5.43, -6.45], "ICOBI": [0.541, 0.646]}}], "broken_back_bonds_in_the_cell": 14}, "levels_eV": {"about": "The edges are the highest filled and lowest empty levels on the mesh, from the vacuum over the top face. The whole slab's are often states of its untreated back, so the upper half's take only levels with a third or more of their weight above about the starting slab's middle, and can jump by 1 eV or more as a level crosses that share. They are a thin slab's, which may be surface states, and aren't the bulk's ionisation energy or electron affinity.", "edges": {"r²SCAN+rVV10": {"before": {"whole_slab": [-9.01, -5.66], "upper_half": [-9.01, -5.66]}, "after": {"whole_slab": [-9.14, -5.74], "upper_half": [-9.14, -4.99]}}, "HSE06": {"before": {"whole_slab": [-9.92, -5.34], "upper_half": [-9.92, -5.34]}, "after": {"whole_slab": [-10.08, -5.42], "upper_half": [-10.08, -4.67]}}}, "rise_of_the_vacuum_level_over_the_held_atoms'_potential": {"r²SCAN+rVV10": 0.09, "RPBE": 0.1, "rev-vdW-DF2": 0.1, "HSE06": 0.09}}, "other_structures": {"others_that_r²SCAN+rVV10_relaxed_to_within_0.01_to_0.2_eV_a_cell": 0, "some_with_other_sites_or_bonds (which needn't be the next lowest)": [{"r²SCAN+rVV10_energy_above_this_one_eV_a_cell": 0.6, "added_atoms": "4 F bonded to 2 Ga. Broken bonds of the surface's own: 26. New ones: 27."}, {"r²SCAN+rVV10_energy_above_this_one_eV_a_cell": 1.34, "added_atoms": "2 F bonded to 2 Ga; 1 F bonded to 1 Ga; 1 F bonded to 3 Ga. Broken bonds of the surface's own: 2."}, {"r²SCAN+rVV10_energy_above_this_one_eV_a_cell": 1.35, "added_atoms": "2 F bonded to 1 Ga; 1 F bonded to 2 Ga; 1 F bonded to 2 Ga, with at least one of those over 0.6 Å above it. Broken bonds of the surface's own: 0."}]}, "structure": {"about": "Relaxed in r²SCAN+rVV10, in Cartesian Å, and without its 72 deepest atoms.", "cell": [[11.595, 0.0, 0.0], [-2.913, 11.854, 0.0], [0.0, 0.0, 30.0]], "added": ["F 1.46 4.97 12.75", "F 1.44 7.38 12.74", "F 0.11 1.87 10.87", "F 5.92 1.89 10.87"], "others": ["F -1.07 5.58 13.76", "F 3.98 5.58 13.71", "Ga -0.03 6.16 12.51", "Ga 2.92 6.19 12.49", "F 4.15 7.79 12.27", "F -1.18 7.79 12.26", "F -1.41 11.81 12.25", "F 4.39 11.82 12.24", "F 10.18 0.09 12.23", "F 4.39 0.12 12.22", "Ga -2.86 11.80 11.04", "Ga 2.93 11.83 11.03", "Ga 5.82 11.83 11.00", "Ga 0.03 11.85 11.00", "O 8.72 9.90 10.86", "Ga 4.41 8.88 10.84", "Ga -1.35 8.88 10.82", "O 2.92 9.94 10.82", "O 5.91 9.92 10.82", "F 2.79 1.89 10.81", "F 8.60 1.88 10.80", "O 0.12 9.96 10.79", "O -0.08 5.86 10.70", "O 2.88 6.01 10.67", "F 8.61 6.04 10.61", "F 5.80 5.86 10.61", "O 7.27 11.81 9.66", "O 1.47 11.84 9.64", "O 1.48 0.10 9.63", "O 7.29 0.10 9.63", "Ga 1.38 5.71 9.57", "Ga 7.35 9.77 9.55", "Ga 1.55 9.80 9.53", "Ga 7.19 2.17 9.50", "Ga 1.38 2.16 9.50", "Ga -1.47 5.99 9.46", "Ga 4.26 6.00 9.44", "Ga 7.20 5.76 9.37", "O 4.48 7.86 9.31", "F 7.17 7.84 9.30", "O -1.38 7.86 9.29", "F 1.35 7.87 9.29", "O 7.47 3.97 9.24", "O 1.66 3.94 9.23", "F 10.13 4.10 9.19", "F 4.37 4.11 9.16", "Ga 10.17 1.04 8.15", "Ga 4.34 10.85 8.14", "Ga -1.46 10.84 8.14", "Ga 4.37 1.07 8.14", "O 8.55 9.93 8.05", "O 5.96 1.93 8.04", "O 0.15 1.92 8.04", "O 2.75 9.93 8.03", "O 0.03 5.97 8.01", "O 5.93 9.83 8.00", "O 8.68 5.94 7.99", "O 2.88 5.94 7.99", "O 0.12 9.82 7.98", "O 5.82 5.99 7.97", "O 8.60 2.02 7.97", "O 2.80 2.02 7.96"]}, "run_times": ["r²SCAN+rVV10 relaxation of the starting surface in our DFT code, with other functionals' single points, 2 runs (136 atoms): 903 to 1,370 s each on 16 vCPUs (AMD EPYC, Intel Xeon).", "r²SCAN+rVV10 relaxations of a gas in our DFT code, with other functionals' single points, 5 runs (2 to 4 atoms): 88 to 1,851 s each on 8 vCPUs (AMD EPYC, Intel Xeon).", "relaxations with the treatment undone, on the learned potential PET-MAD-S (1.6): 102 s on 16 vCPUs (Intel Xeon 6975P-C).", "HSE06 single points in our DFT code, from r²SCAN+rVV10's states, 2 runs (136 to 138 atoms): 52 to 80 s each on one H100.", "basin hopping on the learned potentials PET-MAD-XS and PET-MAD-S (1.6), 5 runs (138 atoms): 1,250 to 1,599 s each on 16 vCPUs (AMD EPYC, Intel Xeon).", "random changes to structures, with no calculation: 8 s on 4 vCPUs (AMD EPYC).", "relaxations with a learned potential, and not DFT, 4 runs (138 atoms): 2 to 24 s each on one shared H100.", "r²SCAN+rVV10 relaxations of a coverage's candidates in our DFT code, with other functionals' single points, 3 runs (138 atoms): 1,032 to 6,600 s each on 16 vCPUs (Intel Xeon 6975P-C).", "r²SCAN+rVV10 relaxations of the surfaces that products leave behind, in our DFT code, with other functionals' single points (134 atoms): 1,210 s on 16 vCPUs (Intel Xeon 6975P-C)."]}